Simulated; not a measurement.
{"formula": "C20H20S2", "space_group": "P-1", "property": "electric field gradients and quadrupole couplings", "method": {"name": "r²SCAN+rVV10", "program": "dft", "known_error": "In our tests on 74 crystals, 83 quadrupole couplings of various elements lay typically 10% from the measured ones, and within 25% four times in five, though small ones can be far off."}, "notes": ["The gradients are for atoms at rest. Vzz is the tensor's principal value of largest size. A coupling is the size of eQVzz/h, for the isotope's tabulated quadrupole moment Q (Stone, IAEA, INDC(NDS)-0833, 2021). A site's number counts its element's sites in the structure's order.", "Our tests had no ²H. Where water or a CH₃, NH₃ or NH₄ group turns, a measured coupling is an average, and can be far smaller.", "The remaining notes are on the crystal's structure and ground state.", "In a crystal of molecules, the gap in r²SCAN+rVV10 was typically 35 to 45% narrower than by G₀W₀ in our tests."], "caution": "Some of these results are doubtful; see the notes after them.", "structure": {"cell": {"a": 4.493, "b": 7.198, "c": 12.607, "alpha": 77.5, "beta": 84.03, "gamma": 81.85}, "sites": [["C", "2i", 0.0312, 0.1215, 0.1352], ["C", "2i", 0.0954, 0.6859, 0.7281], ["C", "2i", 0.0877, 0.4483, 0.2167], ["C", "2i", 0.1271, 0.8496, 0.7679], ["C", "2i", 0.1491, 0.1322, 0.612], ["C", "2i", 0.2165, 0.2557, 0.0792], ["C", "2i", 0.2466, 0.4216, 0.1185], ["C", "2i", 0.3181, 0.9963, 0.7033], ["C", "2i", 0.3364, 0.2838, 0.5461], ["C", "2i", 0.4432, 0.5367, 0.0452], ["H", "2i", 0.0086, -0.0042, 0.1037], ["H", "2i", 0.0607, 0.8001, 0.3527], ["H", "2i", 0.0802, 0.0476, 0.5584], ["H", "2i", 0.1063, 0.5749, 0.248], ["H", "2i", 0.2217, 0.6644, 0.6526], ["H", "2i", 0.215, 0.3768, 0.4798], ["H", "2i", 0.3884, 0.0797, 0.7572], ["H", "2i", 0.399, 0.3739, 0.5978], ["H", "2i", 0.5246, 0.9245, 0.6681], ["H", "2i", 0.5454, 0.2167, 0.5104], ["S", "2i", 0.4305, 0.2465, 0.9562]], "relaxed_in": "r²SCAN+rVV10", "starting_structure": "a measured one from the Crystallography Open Database"}, "values": {"sites": {"C1": {"Vzz_1e21_V_per_m2": 2.15, "asymmetry": 0.24}, "C2": {"Vzz_1e21_V_per_m2": 2.4, "asymmetry": 0.23}, "C3": {"Vzz_1e21_V_per_m2": 2.41, "asymmetry": 0.32}, "C4": {"Vzz_1e21_V_per_m2": 2.72, "asymmetry": 0.19}, "C5": {"Vzz_1e21_V_per_m2": -0.44, "asymmetry": 0.94}, "C6": {"Vzz_1e21_V_per_m2": -2.51, "asymmetry": 0.15}, "C7": {"Vzz_1e21_V_per_m2": 1.71, "asymmetry": 0.63}, "C8": {"Vzz_1e21_V_per_m2": -0.66, "asymmetry": 0.48}, "C9": {"Vzz_1e21_V_per_m2": 0.34, "asymmetry": 0.21}, "C10": {"Vzz_1e21_V_per_m2": -1.82, "asymmetry": 0.54}, "H1": {"Vzz_1e21_V_per_m2": 2.87, "asymmetry": 0.08, "isotope": "2H", "quadrupole_coupling_size_MHz": 0.199, "highest_NQR_line_MHz": 0.153}, "H2": {"Vzz_1e21_V_per_m2": 2.75, "asymmetry": 0.02, "isotope": "2H", "quadrupole_coupling_size_MHz": 0.19, "highest_NQR_line_MHz": 0.143}, "H3": {"Vzz_1e21_V_per_m2": 2.77, "asymmetry": 0.02, "isotope": "2H", "quadrupole_coupling_size_MHz": 0.191, "highest_NQR_line_MHz": 0.145}, "H4": {"Vzz_1e21_V_per_m2": 2.91, "asymmetry": 0.07, "isotope": "2H", "quadrupole_coupling_size_MHz": 0.201, "highest_NQR_line_MHz": 0.154}, "H5": {"Vzz_1e21_V_per_m2": 2.9, "asymmetry": 0.08, "isotope": "2H", "quadrupole_coupling_size_MHz": 0.2, "highest_NQR_line_MHz": 0.154}, "H6": {"Vzz_1e21_V_per_m2": 2.81, "asymmetry": 0.02, "isotope": "2H", "quadrupole_coupling_size_MHz": 0.194, "highest_NQR_line_MHz": 0.147}, "H7": {"Vzz_1e21_V_per_m2": 2.72, "asymmetry": 0.03, "isotope": "2H", "quadrupole_coupling_size_MHz": 0.188, "highest_NQR_line_MHz": 0.142}, "H8": {"Vzz_1e21_V_per_m2": 2.8, "asymmetry": 0.02, "isotope": "2H", "quadrupole_coupling_size_MHz": 0.193, "highest_NQR_line_MHz": 0.146}, "H9": {"Vzz_1e21_V_per_m2": 2.7, "asymmetry": 0.02, "isotope": "2H", "quadrupole_coupling_size_MHz": 0.186, "highest_NQR_line_MHz": 0.141}, "H10": {"Vzz_1e21_V_per_m2": 2.81, "asymmetry": 0.03, "isotope": "2H", "quadrupole_coupling_size_MHz": 0.194, "highest_NQR_line_MHz": 0.147}, "S": {"Vzz_1e21_V_per_m2": 18.5, "asymmetry": 0.94, "Vzz_axis": "at 43° to its shortest bond (to C)", "isotope": "33S", "quadrupole_coupling_size_MHz": 31.0, "highest_NQR_line_MHz": 17.6}}}, "ground_state": {"method": "r²SCAN+rVV10", "program": "dft", "energy_above_hull_meV_per_atom": 103, "magnetic_order": "none"}, "notes_on_the_results": {"notes": ["By Löwdin's projections, S's p orbital along the axis of Vzz holds 0.96 electrons, and the two across it 1.53 each on average. These counts move charge from anions to cations, so they compare only between sites with like neighbours, and to about 0.03 electron. In our tests such counts followed large changes of a gradient, but not always those of about 10%.", "Where the asymmetry is near 1, Vzz's sign and axis say little.", "The remaining notes are on the crystal's structure and ground state.", "Its volume ends 7% smaller than in the measured structure from which it began. The calculation leaves out thermal and zero-point expansion."]}, "run_times": {"this_property": ["r²SCAN+rVV10 single point with electric field gradients (42 atoms, 120 k-points): 14 s on 16 vCPUs (AMD EPYC).", "r²SCAN+rVV10 single point (42 atoms, 120 k-points): 21 s on 16 vCPUs (AMD EPYC).", "Together these used 9.3 vCPU-minutes."]}}